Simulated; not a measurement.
{"formula": "Ca2TeS", "space_group": "P6_3/mmc", "property": "effective masses", "method": {"name": "r²SCAN+rVV10 without spin–orbit coupling or phonons, as the bare bands' conductivity masses, averaged over each edge's carriers at 300 K", "program": "The DFT code and BoltzTraP2 26.3.1", "known_error": "In our tests against HSE06 with spin–orbit coupling, r²SCAN's mean masses were 8% off for the electrons of 12 semiconductors and 13% off for the holes of nine, which were mostly too light."}, "notes": ["A carrier's mass is the harmonic mean over directions.", "The distance to the next band is the least at one k-point, among the states within 0.1 eV of the edge.", "Spin–orbit coupling on its heavy atoms can change the masses markedly.", "Spin–orbit coupling splits a degenerate valence top, and can make the holes' density-of-states mass lighter.", "The remaining notes are on the crystal's structure and ground state.", "The gap in r²SCAN+rVV10 is typically 20 to 30% too narrow, by our tests.", "With spin–orbit coupling a gap in r²SCAN+rVV10 is usually too narrow, so it needn't be nearer the real one than the gap without."], "structure": {"cell": {"a": 4.222, "c": 14.106}, "sites": [["Ca", "4f", "1/3", "2/3", 0.6113], ["Te", "2c", "1/3", "2/3", 0.25], ["S", "2a", 0, 0, 0]], "relaxed_in": "r²SCAN+rVV10", "starting_structure": "a calculated one from the Alexandria database"}, "values": {"electron_mass_mₑ": 0.48, "electron_masses_by_direction_mₑ": {"in the ab plane": 0.44, "along c": 0.62}, "electron_density_of_states_mass_mₑ": 1.2, "effective_density_of_conduction_states_at_300_K_per_cm3": 3.1e+19, "conduction_bottom_at": "M", "distance_to_the_next_conduction_band_eV": 0.41, "hole_mass_mₑ": 0.66, "hole_masses_by_direction_mₑ": {"in the ab plane": 0.53, "along c": 1.3}, "hole_density_of_states_mass_mₑ": 1.1, "effective_density_of_valence_states_at_300_K_per_cm3": 2.8e+19, "valence_top_at": "Γ", "distance_to_the_next_valence_band_eV": 0.0}, "ground_state": {"method": "r²SCAN+rVV10", "program": "dft", "energy_above_hull_meV_per_atom": 62, "magnetic_order": "none"}, "notes_on_the_results": {"notes": ["Two bands meet at the valence top, to within 5 meV."]}, "run_times": {"this_property": ["r²SCAN+rVV10 single point with band energies (8 atoms, 72 k-points, bands at 28 k-points): 8 s on 4 vCPUs (AMD EPYC).", "r²SCAN+rVV10 single point with band energies, 5 runs (8 atoms, 72 k-points): from 6 s (bands at 104 k-points) to 10 s (bands at 320 k-points) on 16 vCPUs (AMD EPYC), summing to 41 s.", "BoltzTraP2, band interpolation and Boltzmann transport (8 atoms, 6 bands, 419 irreducible k-points): 19 s on 4 vCPUs (Intel Xeon).", "Together these used 13 vCPU-minutes."]}}